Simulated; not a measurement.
{"formula": "K2SmYS4", "space_group": "P2/m", "property": "effective masses", "method": {"name": "r²SCAN+rVV10 without spin–orbit coupling or phonons, as the bare bands' conductivity masses, averaged over each edge's carriers at 300 K", "program": "Our DFT code and BoltzTraP2 26.3.1", "known_error": "We have no test with 4f electrons in the core, and in our tests against HSE06 with spin–orbit coupling, r²SCAN's mean masses were 8% off for the electrons of 12 semiconductors and 13% off for the holes of nine, which were mostly too light."}, "notes": ["A carrier's mass is the harmonic mean over directions.", "The distance to the next band is the least at one k-point, among the states within 0.1 eV of the edge.", "Real 4f levels, which are left out, can lie within the gap, and then take the place of a band edge.", "Spin–orbit coupling splits a degenerate valence top, and can make the holes' density-of-states mass lighter.", "Coordinates of k are in the reciprocal axes of the conventional cell.", "The remaining notes are on the crystal's structure and ground state.", "Sm is calculated as trivalent, with its 4f electrons held in the core, so their moment and levels are left out. Its PAW file is pslibrary's, regenerated with an added f projector that was set by agreement with VASP.", "Sm's empty 4f level may really lie below the conduction band, and narrow the gap.", "The gap in r²SCAN+rVV10 is usually too narrow, unless a real 4f level lies inside it."], "values": {"electron_mass_mₑ": 0.59, "electron_masses_by_direction_mₑ": {"along b": 0.52, "along a": 0.54, "normal to the ab plane": 0.75}, "electron_density_of_states_mass_mₑ": 1.2, "effective_density_of_conduction_states_at_300_K_per_cm3": 3.4e+19, "conduction_bottom_at": "zone-boundary point k = (0.5, 0.5, −0.5)", "distance_to_the_next_conduction_band_eV": 0.01, "hole_mass_mₑ": 0.89, "hole_masses_by_direction_mₑ": {"along b": 0.64, "along a": 0.65, "normal to the ab plane": 3.5}, "hole_density_of_states_mass_mₑ": 1.7, "effective_density_of_valence_states_at_300_K_per_cm3": 5.5e+19, "valence_top_at": "Γ", "distance_to_the_next_valence_band_eV": 0.0}, "structure": {"cell": {"a": 7.047, "b": 4.068, "c": 7.644, "beta": 107.9}, "sites": [["K", "1a", 0, 0, 0], ["K", "1e", 0.5, 0.5, 0], ["Sm", "1f", 0, 0.5, 0.5], ["Y", "1g", 0.5, 0, 0.5], ["S", "2m", 0.2403, 0, 0.7074], ["S", "2n", 0.2692, 0.5, 0.2947]], "relaxed_in": "r²SCAN+rVV10", "starting_structure": "a calculated one from the Alexandria database"}, "ground_state": {"method": "r²SCAN+rVV10", "program": "our DFT code", "energy_above_hull_meV_per_atom": 2, "magnetic_order_without_4f_moments": "none"}, "notes_on_the_results": {"notes": ["The conduction band comes within 0.02 eV of its bottom at Γ too.", "Two bands meet at the valence top, to within 5 meV."]}, "run_times": {"this_property": ["Our DFT code, r²SCAN+rVV10 single point with band energies (8 atoms, 50 k-points, bands at 75 k-points): 13 s on 4 vCPUs (Intel Xeon).", "Our DFT code, r²SCAN+rVV10 single point with band energies, 4 runs (8 atoms, 50 k-points): from 11 s (bands at 320 k-points) to 28 s (bands at 279 k-points) on 16 vCPUs (Intel Xeon), summing to 69 s.", "BoltzTraP2, band interpolation and Boltzmann transport (8 atoms, 5 bands, 577 irreducible k-points): 9 s on 4 vCPUs (AMD EPYC).", "Together these used 20 vCPU-minutes."]}}